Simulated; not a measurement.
{"formula": "CdZn2Te3", "space_group": "Cc", "property": "point defect", "of": {"defect": "In on Cd's site"}, "method": {"name": "r²SCAN+rVV10 supercell at one k-point, searched from several starting structures in PBEsol, corrected for its size, and set against HSE06's band edges", "program": "VASP 6.6.1, with our DFT code for the band edges and the permittivity, and pydefect 0.10.1 for the correction"}, "notes": ["Charges from +1 to −1 were calculated, in a supercell of 48 atoms whose images lie 11.6 Å apart. There, at one mean-value k-point, away from Γ, VASP relaxed twelve defect structures with PBEsol, and then, with r²SCAN+rVV10, the best at each charge that the defect held. A relaxation stops, often at its first step in the second functional, once it is predicted to gain under 4 meV more in the first or 8 meV in the second, and that gain is counted. One that runs out of steps may have up to 50 meV left. The size correction (after Kumagai and Oba) uses a static permittivity of 10.4 to 10.5 by axis.", "Only the nearest neighbours are listed, so longer bonds may be left out.", "The remaining notes are on the crystal's structure and ground state.", "The gap in r²SCAN+rVV10 is typically 20 to 30% too narrow, by our tests.", "With spin–orbit coupling a gap in r²SCAN+rVV10 is usually too narrow, so it needn't be nearer the real one than the gap without."], "caution": "Some of these results are doubtful; see the notes after them.", "structure": {"cell": {"a": 7.614, "b": 13.23, "c": 7.596, "beta": 109.18}, "sites": [["Cd", "4a", 0, 0.086, 0], ["Zn", "4a", 0.0006, 0.4169, 0.0019], ["Zn", "4a", 0.0008, 0.2542, 0.5026], ["Te", "4a", 0.1092, 0.4183, 0.3699], ["Te", "4a", 0.133, 0.2598, 0.8716], ["Te", "4a", 0.1357, 0.0927, 0.3904]], "relaxed_in": "r²SCAN+rVV10", "starting_structure": "a calculated one from the Alexandria database"}, "values": {"host_band_gap_eV": 2.01, "stable_charges": null, "transition_levels": [{"charges": "+1/0", "above_valence_band_eV": null, "below_conduction_band_eV": null}, {"charges": "0/-1", "above_valence_band_eV": null, "below_conduction_band_eV": null}], "formation_energy_with_fermi_level_at_valence_band_top_eV": {"+1": -0.71, "0": null, "-1": 2.82}, "formation_energy_with_fermi_level_in_mid_gap_eV": null, "growth_for_these_energies": {"favours_the_defect": "most", "chemical_potentials_from_elements_at_0_K_eV": {"In": -0.01, "Cd": -0.16}, "in_equilibrium_with": ["the phases into which the crystal would decompose, in its place", "solid CdTe from the Materials Project", "solid InTe (structure by analogy)"]}, "unpaired_electrons": {"+1": 0, "0": 1, "-1": 0}}, "ground_state": {"method": "r²SCAN+rVV10", "program": "our DFT code", "energy_above_hull_meV_per_atom": 5, "magnetic_order": "none"}, "notes_on_the_results": {"notes": ["Aligned by the mean electrostatic potential, HSE06's valence-band top lies 0.25 eV below r²SCAN+rVV10's, and its conduction-band bottom 0.21 eV above r²SCAN+rVV10's, whose gap is 1.56 eV with the supercell's settings. These values leave out spin–orbit coupling, which narrows the ground state's gap by 0.27 eV. Unless it is said below, a deep level stays put while those edges move, so its depth changes by that edge's shift.", "At a charge of +1, it has 4 Te at 2.80 Å, where Cd had 4 Te at 2.81 Å. At a charge of −1, it has 4 Te at 2.97 to 3.61 Å, 2 Zn at 3.16 Å and 1 Cd at 3.19 Å, where Cd had 4 Te at 2.81 Å (of which 1 Te is now 4.19 Å away), and lies 1.8 Å off the site. At a charge of 0 the defect has the localised electron. 34% of its orbital is on one In, with 48% in all on four Te nearby. The In's 4 bonds to Te, of 2.80 Å, lengthen by 0.15 Å.", "These energies put the crystal 5 meV per atom above its competing phases of other formulas, which is within the functional's error, so it is taken as level with them, which narrows the chemical potentials' range or fixes them.", "The following capture's numbers are only for information, and aren't settled, since the energy of one of its two charges isn't. At a charge of 0 the defect can capture a hole from the valence-band top, which frees 1.76 eV. The atoms then move, by 4.9 amu^½ Å in mass-weighted distance, and give 0.37 eV to phonons, so the emission peaks at 1.39 eV. Of that relaxation, 0.05 eV is the correction for the cell's size, mostly for the ions' polarisation beyond it. The motion and its forces are only those within the cell. By the forces that set off that motion, the phonons' mean energy is 15 meV, and so the Huang–Rhys factor is 25. That makes the band 0.17 eV wide at half its height in the cold, and 0.33 eV at 300 K. The two states' parabolas cross 1.3 eV up, which is the classical barrier to capture without light. Any error in HSE06's gap passes into these energies.", "At a charge of 0 the electron is loosely trapped. In our tests such ones came out up to 1.1 eV deeper than in HSE06, so that charge's energy and levels aren't settled. That charge may be the lowest in mid-gap, so the energy there isn't settled.", "These numbers aren't settled, and are only for information. The charges that came out stable are +1, 0 and −1. With the Fermi level at the valence-band top, the formation energy came out at 1.05 eV at a charge of 0. A localised carrier's energy is from an orbital of the distorted cell without it, and moves with its band edge from r²SCAN to HSE06. Counted from the valence-band top, the runs put the level (+1/0) at 1.76 eV and the level (0/−1) at 1.77 eV. In mid-gap the formation energy came out at 0.29 eV.", "With the Fermi level less than 0.71 eV above the valence-band top its energy is below zero, so it would form until it had pushed the Fermi level back."], "on_the_method": {"known_error": "Twenty donors' levels were 0.15 eV from measured ones on average, but the seven deeper than 0.1 eV were 0.4 off and the worst 1.4; formation energies were 0.5 eV off for Schottky and Frenkel pairs, nearly all in halides, and a like calculation of neutral oxygen vacancies was 0.8 eV off."}}, "run_times": {"this_property": ["Our DFT code, r²SCAN single point, 2 runs (12 atoms): 14 s (3×3×3 k-mesh) and 1.9 min (5×5×5 k-mesh) on 4 vCPUs.", "Our DFT code, r²SCAN single point with band energies (12 atoms, 3×3×3 k-mesh, bands at 72 k-points): 14 s on 16 vCPUs (AMD EPYC).", "Our DFT code, r²SCAN single point with band energies (12 atoms, 3×3×3 k-mesh, bands at 5 k-points): 17 s on 4 vCPUs (Intel Xeon Platinum 8488C).", "Our DFT code, HSE06 single point (12 atoms, 3×3×3 k-mesh): 80 s on 16 vCPUs (Intel Xeon).", "Our DFT code, r²SCAN single point with band energies (12 atoms, 4×4×4 k-mesh, bands at 4 k-points): 27 s on 4 vCPUs (Intel Xeon Platinum 8488C).", "Our DFT code, r²SCAN DFPT Γ-point phonons, permittivity and Born charges with their ground state (12 atoms, 36 k-points, 135-point k-mesh for the density and further k-points of its own for the field's response): 2.5 min on 16 vCPUs (AMD EPYC).", "pydefect, finite-size charge corrections, 15 runs: 2 s each on 4 vCPUs (AMD EPYC), summing to 30 s.", "Its runs, timed or not, include those on the perfect crystal, and any on an element, but not those behind its hull of competing phases."]}}